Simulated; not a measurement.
{"property": "capture of carriers at a defect's level", "host": "germanium", "formula": "Ge", "space_group": "Fd-3m", "defect": "a vacancy of Ge next to a vacancy of Ge", "symbol": "v_Ge–v_Ge", "level": "(-2/-3)", "series": ["Capture at the levels of v_Ge–v_Ge in germanium", "Capture at the (-2/-3) level of v_Ge in germanium, alone and with a neighbouring defect"], "method": "Every value is calculated by DFT, and not measured, in our plane-wave PAW DFT code. Each is under its method's name: the screened hybrid HSE06; DD-r²SCAN, which is r²SCAN with a share of 1/ε∞ = 0.065 of unscreened exact exchange; the middle-range hybrid HISS; or plain r²SCAN, whose gap is too narrow. The cell has 216 sites, on the measured lattice (at 298 K, doi:10.1107/S0021889875010965), with a shifted 2×2×2 k-mesh and smooth cutoffs centred on 360 eV (HSE06 and HISS) and 390 eV (DD-r²SCAN and r²SCAN). The defect's runs and the band edges take large frozen cores for Ge. Each charge's start came from a search of many sites, shapes and spins in r²SCAN and HSE06, on an earlier build. HSE06 relaxed those starts. To find two states that a downhill path joins, one charge's structure is then given the other charge and relaxed. Each method relaxed both states at those spins, and followed each along the line through the minima, with closed shells kept unpolarised. Lower electronic states were searched for at both minima's structures, and not at the other points. The points take a looser SCF tolerance than the default, which moved a test's energy by under 0.2 meV. Where the carrier leaves its orbital on the defect, the difference of the two curves is extended as a straight line. Levels have Kumagai and Oba's correction (Phys. Rev. B 89, 195205), and count from that method's own band edges. Cross-sections follow Alkauskas, Yan and Van de Walle (Phys. Rev. B 90, 075202), on each method's anharmonic curves. All take HSE06's electron–phonon coupling with the bands within 26 meV of the edge, uncorrected for the cell's charge, and a point charge's Sommerfeld factor at HSE06's harmonic mean mass. That analysis is by our own code. There is no spin–orbit coupling, dispersion term, vibrational entropy or narrowing of the gap by vibrations.", "lab_check": {"result": "This kind missed most of the marks that were set before it was compared with measurements. Only its levels passed. The figures are HSE06's, mostly for Si, Ge and GaN, and no gate oxide or silicon nitride was checked.", "levels": "Passed in HSE06 and DD-r²SCAN, and missed in the other two. 55 of 57 were found, and missed by 0.13 eV on average (10% of the gap), and by up to 0.67. DD-r²SCAN's missed by 0.13, HISS's by 0.18 and r²SCAN's by 0.28. Differences within a host missed by 0.14 eV, which is 90% of their mean size, though those over 0.2 eV had the right sign in 93% of pairs. The only three in oxides (Ga₂O₃ and ZnO) were all about 0.4 eV too shallow (34 to 71% of their depth). HSE06's gaps of GaN and AlN are 8% too narrow, and the other hybrids' 5 to 16% too wide. Oxides' gaps may be further off.", "relaxation_energies": "Missed. 20 were too large by 0.17 eV on average (53% of the measured mean), as an offset and not a factor, and the other hybrids' were larger still. In GaN about 0.07 eV of that comes from how the measured ones are defined. Changes within a host were good to 28%, and those over 0.1 eV had the right sign in 96% of pairs. Ten phonon energies were 37% too low, largely as they leave out the ions beyond the cell.", "light": "Missed. All 16 energies were too low, by 0.45 eV on average (17%; DD-r²SCAN's missed by 12% and HISS's by 11%) and by up to 1.3 in ZnO, though changes over 0.2 eV within a host all had the right sign. Ten widths in GaN were within 11% on average, but their order was unreliable.", "cross_sections": "Missed badly. 30 of 44 got a value. The 16 that release under three times their relaxation energy were off by a median factor of 10, and by up to 10⁵. The other 14 were off by a median factor of about 6,000, and by up to 10¹⁰ or more, nearly all too low, as were all 7 at attractive centres.", "barriers": "Missed. The cross-sections' own had a value for only 11, which missed by 0.02 eV on average, or as much as their size. Of the 16 classical barriers on the curves, 8 were under 0.1 eV, and the rest were 0.12 to 2.3 eV. So a high barrier or a small cross-section here doesn't show that the real capture is slow."}, "known_error": "A random sample, of 69 levels of 25 defects, was repeated in HSE06 in a cell about twice as large, at one k-point. In gaps over 2 eV the levels moved by 0.3% of the gap on average, the relaxation energies by 1.5% of their mean and the barriers by 5% of theirs. In narrower gaps those were 1.3%, 7% and 27%, the last mostly in a few cases. Cross-sections typically moved under twofold, but at worst by over 10⁵ (in Ge). By the later, fuller set of those repeats, about one in nine distances between the minima, and one in seven Huang–Rhys factors, moved by 10% or more. Searching 26 crossings in all coordinates changed their barriers by about 20% of their mean, and lowered 5 by over 0.1 eV. In a small cell, VASP's HSE06 repeated 172 sums of the two relaxation energies to 0.3% of their mean in the wider gaps, and to 0.5% in the narrower. In one more it ended in another electronic state, and was 55% higher. A barrier that rests on an extended curve is rough. Searching 61 defects again, with three times the random moves, found a lower state at 7 of their 183 stable charges (4%).", "definitions": "Q is the mass-weighted distance along the straight line from the higher charge's minimum (x = 0) to the lower's (x = 1). A charge's relaxation energy is its energy at the other's structure above its own minimum. Its phonon energy is from the cell's curvature along Q about that minimum, and its Huang–Rhys factor counts the phonons in its relaxation. A barrier on the curves is the least classical energy at which the two states meet, with the carrier at its band's edge. Tunnelling or a crossing off the line can make a real activation energy far lower, and a repulsive centre's field adds to it. Marcus's is (released − λ)²/4λ, for the mean relaxation energy λ, where the two are within twofold. A capture is inverted if it releases more than the final charge's relaxation energy. Light's energies are vertical ones, between the level and that band's edge. They're given where they lie in the gap and both charges keep the carrier on the defect, and don't show that it glows. A width is at half height, for a Gaussian. It takes one vibration along the line for all those in the cell, and so is narrower than they would give wherever soft and stiff ones both take part. A cross-section is for direct capture by many phonons alone, into one final structure, and is the coefficient over √(3kT/m), with the density-of-states mass. It leaves out capture through excited or hydrogen-like states, other vibrations, Auger capture and light, so a real one can be far larger. The carrier is taken to be in its band, though many oxides trap holes by themselves. A host's atom between the sites, with an empty site beside it, has sometimes just swung aside by about 1 Å, with its bonds whole. A small v is a vacancy.", "notes_with_values_in_HSE06_unless_they_name_another_method": ["Some of these results are doubtful; see the notes after them."], "band_gap_eV": {"HSE06": 0.79, "DD-r²SCAN": 0.7, "HISS": 1.06, "r²SCAN": 0.45}, "level_above_valence_band_eV": {"HSE06": 0.51, "DD-r²SCAN": 0.46, "HISS": 0.67}, "distance_between_the_minima_u½Å": {"HSE06": 2.48, "DD-r²SCAN": 2.0, "HISS": 4.69}, "longest_move_of_an_atom_Å": {"HSE06": 0.09, "DD-r²SCAN": 0.08, "HISS": 0.22}, "states": [{"charge": -2, "net_spin_μB": 2, "structure_in_HSE06": "A 4-fold site of Ge is empty. A 4-fold site of Ge is empty. The two empty sites are 2.45 Å apart.", "relaxation_energy_eV": {"HSE06": 0.05, "DD-r²SCAN": 0.04, "HISS": 0.05}, "phonon_energy_meV": {"HSE06": 9, "DD-r²SCAN": 10, "HISS": 9}, "Huang_Rhys_factor": {"HSE06": 6.0, "DD-r²SCAN": 4.0, "HISS": 5.5}}, {"charge": -3, "net_spin_μB": 1, "structure_in_HSE06": "A 4-fold site of Ge is empty. A 4-fold site of Ge is empty. The two empty sites are 2.45 Å apart.", "relaxation_energy_eV": {"HSE06": 0.06, "DD-r²SCAN": 0.04, "HISS": 0.17}, "phonon_energy_meV": {"HSE06": 8, "DD-r²SCAN": 9, "HISS": 11}, "Huang_Rhys_factor": {"HSE06": 7.6, "DD-r²SCAN": 5.1, "HISS": 15.0}}], "electron_capture": {"reaction": "v_Ge–v_Ge(-2) + e⁻ → v_Ge–v_Ge(-3)", "centre": "repulsive", "energy_released_eV": {"HSE06": 0.28, "DD-r²SCAN": 0.24, "HISS": 0.39}, "barrier_rests_on_an_extended_curve_in": "HSE06 and DD-r²SCAN", "barrier_on_the_curves_eV": {"HSE06": 0.23, "DD-r²SCAN": 0.25, "HISS": 0.27}, "Marcus's_barrier_eV": {"HSE06": 0.24, "DD-r²SCAN": 0.25}, "emitted_light_eV": {"HSE06": 0.23, "DD-r²SCAN": 0.2, "HISS": 0.22}, "its_width_at_0_K_eV": {"HSE06": 0.05, "DD-r²SCAN": 0.05, "HISS": 0.06}, "absorbed_light_that_frees_the_carrier_eV": {"HSE06": 0.34, "DD-r²SCAN": 0.28, "HISS": 0.45}, "doubts_on_the_cross_section": "In HSE06 the capture releases over three times its relaxation energy, where one vibration gives far too little, and other routes usually take over.", "direct_multiphonon_cross_section_at_300_K_cm²": {"HSE06": 2.5e-19, "DD-r²SCAN": 1.6e-19, "HISS": 1.3e-19}, "its_range_among_the_hybrids_in_decades": 0.3, "in_HSE06": {"coupling_eV_per_u½Å": 0.0062, "coupling_taken_at": "v_Ge–v_Ge(-3)", "Sommerfeld_factor_at_300_K": 0.033, "coefficient_at_300_K_cm³_per_s": 6.4e-12, "cross_section_cm²": {"150 K": 4.7e-22, "450 K": 3.6e-18}, "its_activation_energy_near_300_K_eV": 0.2}}, "hole_capture": {"reaction": "v_Ge–v_Ge(-3) + h⁺ → v_Ge–v_Ge(-2)", "centre": "attractive", "energy_released_eV": {"HSE06": 0.51, "DD-r²SCAN": 0.46, "HISS": 0.67}, "barrier_rests_on_an_extended_curve_in": "HSE06 and DD-r²SCAN", "barrier_on_the_curves_eV": {"HSE06": 1.25, "DD-r²SCAN": 1.54, "HISS": "not found, as the level stops moving"}, "Marcus's_barrier_eV": {"HSE06": 0.93, "DD-r²SCAN": 1.06}, "emitted_light_eV": {"HSE06": 0.46, "DD-r²SCAN": 0.42, "HISS": 0.62}, "its_width_at_0_K_eV": {"HSE06": 0.05, "DD-r²SCAN": 0.04, "HISS": 0.02}, "absorbed_light_that_frees_the_carrier_eV": {"HSE06": 0.57, "DD-r²SCAN": 0.5, "HISS": 0.84}, "doubts_on_the_cross_section": "In HSE06 the capture releases over three times its relaxation energy, where one vibration gives far too little, and other routes usually take over. An attractive centre often captures much faster through its hydrogen-like states.", "direct_multiphonon_cross_section_at_300_K_cm²": {"HSE06": "under 1e-24", "DD-r²SCAN": "under 1e-24"}, "in_HSE06": {"coupling_eV_per_u½Å": 0.0033, "coupling_taken_at": "v_Ge–v_Ge(-2)", "Sommerfeld_factor_at_300_K": 8.8}}, "agreement_between_methods": {"the_level_lies": {"in the gap's upper half": "HSE06, DD-r²SCAN and HISS"}, "the_lower_barrier_on_the_curves_is": {"the electron's": "HSE06 and DD-r²SCAN"}, "the_electron's_capture_is": {"inverted": "HSE06, DD-r²SCAN and HISS"}, "the_hole's_capture_is": {"inverted": "HSE06, DD-r²SCAN and HISS"}, "range_of_λ_among_the_hybrids_as_percent_of_its_mean": 101}, "atoms_in_HSE06": {"orbital_that_takes_the_carrier": "By Löwdin's projections at x = 0.5 and one k-point, which can make like atoms differ, it has 16% on Ge5 (mostly p), 14% on Ge4 (mostly p), 5% on Ge10 (mostly p) and 5% on Ge1 (mostly p), and 18% on the half of the atoms that is furthest from the defect.", "bonds_and_near_distances_that_change_most_Å_from_-2_to_-3": ["Ge5–Ge6 3.398 → 3.280", "Ge4–Ge6 3.396 → 3.280", "Ge1–Ge2 3.094 → 3.198", "Ge1–Ge7 2.559 → 2.535", "Ge2–Ge8 2.558 → 2.535", "Ge11–Ge7 2.511 → 2.490", "Ge12–Ge8 2.511 → 2.490", "Ge14–Ge10 2.496 → 2.481", "Ge9–Ge13 2.496 → 2.481"], "shortest_distances_between_a_vacancy's_neighbours_Å": ["Ge–Ge 3.09 → 3.20 (4.00 in the perfect crystal)", "Ge–Ge 3.25 → 3.22 (4.00 in the perfect crystal)", "Ge–Ge 3.36 → 3.32 (4.00 in the perfect crystal)", "Ge–Ge 3.40 → 3.28 (4.00 in the perfect crystal)", "Ge–Ge 3.40 → 3.28 (4.00 in the perfect crystal)", "Ge–Ge 3.36 → 3.32 (4.00 in the perfect crystal)"], "columns": "atom | place at x = 0, in Å from the defect's middle | move to x = 1, in Å | moments at x = 0 and 1, in μB", "nearest_atoms": ["Ge1 | 0.38 2.01 1.80 | 0.04 -0.07 0.03 | 0.10 0.10", "Ge2 | -1.80 2.02 -0.39 | -0.03 -0.07 -0.04 | 0.10 0.10", "Ge3 | -1.88 -0.46 1.88 | 0.01 0.01 -0.01 | 0.03 0.05", "Ge4 | -0.42 -1.98 -1.87 | 0.00 0.08 0.02 | 0.20 0.03", "Ge5 | 1.88 -1.98 0.43 | -0.02 0.08 -0.01 | 0.20 0.03", "Ge6 | 1.92 0.47 -1.93 | -0.05 -0.04 0.05 | 0.18 0.06", "Ge7 | 1.95 0.72 3.36 | 0.06 0.00 0.04 | 0.04 0.03", "Ge8 | -3.36 0.72 -1.95 | -0.04 0.00 -0.06 | 0.04 0.03", "Ge9 | -1.99 -0.72 -3.40 | -0.03 -0.02 -0.02 | 0.06 0.01", "Ge10 | 3.40 -0.72 1.99 | 0.02 -0.02 0.03 | 0.06 0.01", "Ge11 | 3.44 2.09 4.85 | 0.03 0.00 0.03 | 0.01 0.01", "Ge12 | -4.85 2.09 -3.44 | -0.03 0.00 -0.03 | 0.01 0.01", "Ge13 | -3.47 -2.09 -4.87 | -0.02 0.00 -0.02 | 0.02 0.00", "Ge14 | 4.87 -2.09 3.47 | 0.02 0.00 0.02 | 0.02 0.00"]}, "curves_in_HSE06": {"columns": "x | Q in u½Å | the cell's energy in eV above its own minimum, of v_Ge–v_Ge(-2) | of v_Ge–v_Ge(-3). Brackets mark a point that the curve leaves out, as one charge's electrons are changing their state there or before it, and a dash one that wasn't obtained.", "points": ["-6.12 | -15.20 | 2.611 | –", "-4.59 | -11.38 | 1.412 | –", "-3.14 | -7.79 | 0.626 | –", "-1.62 | -4.03 | 0.155 | (0.374)", "0.00 | 0.00 | 0.000 | 0.059", "0.25 | 0.62 | 0.003 | 0.033", "0.50 | 1.24 | 0.013 | 0.015", "0.75 | 1.86 | 0.029 | 0.004", "1.00 | 2.48 | 0.051 | 0.000", "2.54 | 6.32 | (0.239) | 0.096", "4.60 | 11.42 | – | 0.702", "5.88 | 14.59 | – | 1.431", "7.28 | 18.07 | – | 2.625"]}, "host_crystal": {"primitive_cell_Å": ["0.0000 2.8289 -2.8289", "-2.8285 -2.8288 0.0000", "0.0000 2.8289 2.8289"], "supercell_matrix": [[3, 6, 3], [3, 0, 3], [3, 0, -3]], "nearest_image_Å": 17, "means_over_directions_in_HSE06": {"optical_permittivity": 15.36, "static_permittivity": 15.4}, "masses_of_one_band_and_valley_in_HSE06": {"electron": {"density_of_states": 0.21, "harmonic_mean": 0.12}, "hole": {"density_of_states": 0.39, "harmonic_mean": 0.077}}}, "notes_on_the_results": {"notes_with_values_in_HSE06_unless_they_name_another_method": ["v_Ge–v_Ge(-2) has parallel spins that are shared among several atoms, which a hybrid's single determinant may favour too much.", "In the search for starts v_Ge–v_Ge(-2) had another spin within 0.1 eV, so its spin is undecided.", "At its own structure v_Ge–v_Ge(-2) has a lower electronic state than the one whose values are given: by 0.02 eV in HSE06 (net spin 1.5 μB) and 0.04 eV in DD-r²SCAN (net spin 1.5 μB).", "At the other charge's structure v_Ge–v_Ge(-2) has a lower electronic state than the one whose values are given: by 0.09 eV in HISS (net spin 0 μB).", "At its own structure v_Ge–v_Ge(-3) has a lower electronic state than the one whose values are given: by 0.04 eV in HSE06 (net spin 0.5 μB) and 0.05 eV in DD-r²SCAN (net spin 0.5 μB).", "In HSE06 and DD-r²SCAN v_Ge–v_Ge(-3) has a partly filled level, so its values are less sure.", "In HISS the level stops moving along the line before it reaches the valence band. An excited state, which an extended curve may follow, or other motions could still take it there, so this doesn't show that holes are captured slowly.", "In HISS a second electron changes its orbital between the two states, so a real capture probably passes through an excited state.", "In r²SCAN a carrier spread over the cell on relaxing, so there are no values."]}, "run_times": ["HSE06 relaxation and search for lower electronic states in our DFT code, 3 runs (214 atoms): 93 to 103 s each on one H100.", "HSE06 in our DFT code: both charges' relaxations, the points of both curves, and the searches for lower electronic states (214 atoms): 625 s on one H100.", "HSE06 relaxation of the perfect supercell, and band edges in the primitive cell, in our DFT code (216 atoms): 15 s on one H100.", "HSE06 electron–phonon couplings with the band edges in our DFT code (214 atoms): 415 s on one H100.", "DD-r²SCAN in our DFT code: both charges' relaxations, the points of both curves, and the searches for lower electronic states (214 atoms): 840 s on one H100.", "DD-r²SCAN relaxation of the perfect supercell, and band edges in the primitive cell, in our DFT code (216 atoms): 21 s on one H200.", "HISS in our DFT code: both charges' relaxations, the points of both curves, and the searches for lower electronic states (214 atoms): 742 s on one H100.", "HISS relaxation of the perfect supercell, and band edges in the primitive cell, in our DFT code (216 atoms): 36 s on one H200.", "r²SCAN in our DFT code: both charges' relaxations, the points of both curves, and the searches for lower electronic states (214 atoms): 3,035 s on 32 vCPUs (AMD EPYC).", "r²SCAN relaxation of the perfect supercell, and band edges in the primitive cell, in our DFT code (216 atoms): 46 s on 32 vCPUs (AMD EPYC)."]}